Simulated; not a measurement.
{"formula": "Na3LiFeH6", "space_group": "R-3m", "property": "spin–orbit splittings at the band edges", "method": {"name": "r²SCAN with spin–orbit coupling", "program": "dft", "known_error": "In our tests on 11 semiconductors with no atom heavier than tellurium, r²SCAN's split-off energies were typically 5% under the measured ones (in Carrier and Wei, arXiv:cond-mat/0403409), while its gaps are usually too narrow, and its spin splittings have had only one test against measurement (Sakano et al., arXiv:1205.3005)."}, "notes": ["The bands, and so the gap, were made self-consistent with spin–orbit coupling, with no atom moved.", "The crystal has an inversion, which with time reversal keeps every level twofold, so no band's spins are split.", "Coordinates of k are in the reciprocal axes of the conventional cell.", "The remaining notes are on the crystal's structure and ground state.", "The gap in r²SCAN is typically 20 to 30% too narrow, by our tests.", "r²SCAN puts the magnetic metals Cr, Fe and Co too low in energy beside many of their compounds, so this crystal's energy above the hull may be too high."], "structure": {"cell": {"a": 9.465, "c": 4.912}, "sites": [["Na", "9d", 0.5, 0, 0.5], ["Li", "3b", 0, 0, 0.5], ["Fe", "3a", 0, 0, 0], ["H", "18h", 0.0799, 0.9201, 0.1978]], "relaxed_in": "r²SCAN", "starting_structure": "a calculated one, made by putting other elements into a structure from the Materials Project or the Crystallography Open Database and relaxing it with the learned potential PET-OMat"}, "values": {"r²SCAN_gap_without_the_coupling_eV": 1.79, "r²SCAN_gap_with_the_coupling_eV": 1.78, "valence_top_at": "zone-boundary point k = (0.5, 0.5, 0)", "conduction_bottom_at": "zone-boundary point k = (0, 1, 0.5)", "valence_spin_splitting_meV": 0, "valence_spin_splitting_coefficient_α_eV_Å": 0, "conduction_spin_splitting_meV": 0, "conduction_spin_splitting_coefficient_α_eV_Å": 0}, "ground_state": {"method": "r²SCAN", "program": "dft", "energy_above_hull_meV_per_atom": 19, "magnetic_order": "none"}, "notes_on_the_results": {"notes": ["Without the coupling, the valence edge at the zone-boundary point k = (0.5, 0.5, 0) has three levels within 264 meV. With it, the second pair of levels there lies 141 meV lower than the first, and the third 277 meV lower. The closest fit to one threefold level has a split-off energy of 71 meV. That doesn't count as a value, since unrelated levels can fit an energy so far under their spread by chance.", "Without the coupling, the conduction edge isn't a threefold level that lies clear of the other bands, so it gets no split-off energy."]}, "run_times": {"this_property": ["r²SCAN+SOC single point with band energies (11 atoms, 80 k-points, with a search for the band edges over many further k-points): 9 s on 16 vCPUs (Intel Xeon)."]}}